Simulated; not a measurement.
{"formula": "Ba2Pd3In5", "space_group": "Ibam", "property": "orbital make-up of the electronic states", "method": {"name": "r²SCAN, with Löwdin's projections of the states", "program": "our DFT code", "known_error": "In our tests on 61 crystals, our DFT code and VASP agreed within 0.05 eV on a centre and 1 point on a share nine times in ten, but another choice of orbitals often changes a share by 10 to 60% of itself, and typically moves a centre by 0.1 eV, or by 0.3 for an early metal's d and 0.7 for a metal's p."}, "notes": ["Our DFT code projects the states on free atoms' orbitals, made orthogonal by Löwdin's method, and our own script averages over energy, so counts and shares are approximate.", "A shell's centre is the mean energy of the middle 80% of its filled states, over all its element's atoms, and its marks are the means around their 10% and 90% points. Its count includes its share of the bonds, so a formally empty shell has one too.", "Energies are from the Fermi level, and states are counted down to −12 eV, or −17 for Ba 5p, In 5s and In 5p. A shell may have gaps between its marks, so its centre is a mean and needn't be a level. Weight in a distant band can pull a mark far out, and the centre too.", "Densities of states are of both spins, and are converged to about 5%, except beside narrow peaks and in dips. Those at the Fermi level are averaged over about 0.1 eV, so beside a steep edge they take in its tail.", "The rest of the states lies in shells that aren't named, such as most elements' outer s, or in no orbital, as between the atoms. Most metals' empty p shells aren't projected on, so their neighbours' counts and shares take in part of that weight.", "The empty d shell of Ba is projected on for the shares, and not for the counts.", "The d shell of Ba is wide enough to take in part of the neighbours' states, so its weight at the Fermi level can be too high.", "These states are calculated without spin–orbit coupling, which would split Ba 5p and In 5p."], "structure": {"cell": {"a": 11.013, "b": 13.938, "c": 6.785}, "sites": [["Ba", "8j", 0.2358, 0.1238, 0], ["Pd", "4a", 0, 0, 0.25], ["Pd", "8j", 0.132, 0.3843, 0], ["In", "4b", 0.5, 0, 0.25], ["In", "8g", 0, 0.2723, 0.25], ["In", "8j", 0.1221, 0.8785, 0]], "relaxed_in": "r²SCAN", "starting_structure": "a calculated one from the Alexandria database"}, "values": {"filled_shells": {"Ba 5p": {"electrons_per_atom": 6.0, "centre_eV": -13.69, "lower_mark_eV": -13.8, "upper_mark_eV": -13.2}, "Pd 4d": {"electrons_per_atom": 9.4, "centre_eV": -2.88, "lower_mark_eV": -3.8, "upper_mark_eV": -2.0}, "In 5s": {"electrons_per_atom": 1.3, "centre_eV": -5.43, "lower_mark_eV": -7.7, "upper_mark_eV": -1.5}, "In 5p": {"electrons_per_atom": 2.2, "centre_eV": -2.47, "lower_mark_eV": -6.9, "upper_mark_eV": -0.3}}, "states_at_the_fermi_level_per_eV_per_atom": 0.56, "mean_states_per_eV_per_atom_in_ranges_from_the_fermi_level": {"−1.5 to 0 eV": 0.49, "−0.3 to 0 eV": 0.57, "0 to 0.3 eV": 0.58, "0 to 1.5 eV": 0.46}, "shares_at_the_fermi_level_percent": {"In 5p": 54, "Ba 5d": 23, "Pd 4d": 12, "In 5s": 5, "the rest": 7}, "states_at_the_fermi_level_per_eV_per_atom_of_its_element": {"Ba 5d": 0.64, "Pd 4d": 0.22, "In 5s": 0.057, "In 5p": 0.6}}, "ground_state": {"method": "r²SCAN", "program": "our DFT code", "energy_above_hull_meV_per_atom": 32, "magnetic_order": "none"}, "notes_on_the_results": {"notes": ["Within 1.5 eV of the Fermi level the density of states, per eV and atom and averaged over about 0.1 eV, is highest (0.58) at +0.20 eV. Within 1.5 eV of the Fermi level it is lowest (0.33) at +1.30 eV."]}, "run_times": {"this_property": ["Our DFT code, r²SCAN single point with density of states, 2 runs (20 atoms, 6×6×6 k-mesh, 12×12×12 k-mesh for the density of states): 4.2 to 4.4 min each on 16 vCPUs (Intel Xeon).", "Of these, the runs added for the analysis of the shells (methods run: r²SCAN) used 68 vCPU-minutes.", "Of these, the runs added for the analysis of the Fermi level (methods run: r²SCAN) used 71 vCPU-minutes.", "A calculation may also rest on runs that weren't added for it."]}}